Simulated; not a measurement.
{"formula": "CaCu2Si2", "space_group": "I4/mmm", "property": "electric field gradients and quadrupole couplings", "method": {"name": "r²SCAN", "program": "dft", "known_error": "In our tests on 74 crystals, 83 quadrupole couplings of various elements lay typically 10% from the measured ones, and within 25% four times in five, though small ones can be far off."}, "notes": ["The gradients are for atoms at rest. Vzz is the tensor's principal value of largest size. A coupling is the size of eQVzz/h, for the isotope's tabulated quadrupole moment Q (Stone, IAEA, INDC(NDS)-0833, 2021)."], "caution": "Some of these results are doubtful; see the notes after them.", "values": {"sites": {"Ca": {"Vzz_1e21_V_per_m2": 0.46, "asymmetry": 0.0, "isotope": "43Ca", "quadrupole_coupling_size_MHz": 0.453, "highest_NQR_line_MHz": 0.097}, "Cu": {"Vzz_1e21_V_per_m2": -0.32, "asymmetry": 0.0, "Vzz_axis": "along c", "isotope": "63Cu", "quadrupole_coupling_size_MHz": 1.69, "highest_NQR_line_MHz": 0.846}, "Si": {"Vzz_1e21_V_per_m2": 0.87, "asymmetry": 0.0}}}, "structure": {"cell": {"a": 4.044, "c": 9.818}, "sites": [["Ca", "2a", 0, 0, 0], ["Cu", "4d", 0, 0.5, 0.25], ["Si", "4e", 0, 0, 0.3793]], "relaxed_in": "r²SCAN", "starting_structure": "a measured one from the Crystallography Open Database"}, "ground_state": {"method": "r²SCAN", "program": "dft", "energy_above_hull_meV_per_atom": 0, "magnetic_order": "none"}, "notes_on_the_results": {"notes": ["At Cu, a coarser mesh of k-points changes the gradient by 17%.", "By Löwdin's projections, Cu's d orbitals hold 9.69 electrons, and dxy + dx²−y² − (dxz + dyz)/2 − dz² is +0.01, with z along the axis of Vzz. These counts move charge from anions to cations, so they compare only between sites with like neighbours, and to about 0.03 electron. A positive imbalance makes Vzz more positive, but uneven p orbitals, which aren't counted, often outweigh it.", "At Ca and Si, a coarser mesh of k-points may change the gradient by up to a quarter, or by 0.04 × 10²¹ V/m² where it is small."]}, "run_times": {"this_property": ["r²SCAN single point with electric field gradients, 2 runs (5 atoms): 9 s (2,304 k-points) and 10 s (4,800 k-points) on 4 vCPUs (AMD EPYC).", "r²SCAN single point (5 atoms, 1,125 k-points): 5 s on 4 vCPUs (AMD EPYC).", "Together these used 96 vCPU-seconds."]}}